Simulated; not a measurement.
{"formula": "HfTiNi2Sn2", "space_group": "Pm", "property": "spin–orbit splittings at the band edges", "method": {"name": "r²SCAN with spin–orbit coupling", "program": "dft", "known_error": "In our tests on 11 semiconductors with no atom heavier than tellurium, r²SCAN's split-off energies were typically 5% under the measured ones (in Carrier and Wei, arXiv:cond-mat/0403409), while its gaps are usually too narrow, and its spin splittings have had only one test against measurement (Sakano et al., arXiv:1205.3005)."}, "notes": ["The bands, and so the gap, were made self-consistent with spin–orbit coupling, with no atom moved.", "Coordinates of k are in the reciprocal axes of the conventional cell.", "The remaining notes are on the crystal's structure and ground state.", "In an intermetallic compound, boride, carbide or silicide of a transition metal, the gap in r²SCAN can be too wide as well as too narrow."], "values": {"r²SCAN_gap_without_the_coupling_eV": 0.52, "r²SCAN_gap_with_the_coupling_eV": 0.51, "valence_top_at": "Γ", "conduction_bottom_at": "zone-boundary point k = (0, 0.5, 0.5)", "valence_spin_splitting_meV": 0, "valence_spin_splitting_coefficient_α_eV_Å": "under 0.05", "conduction_spin_splitting_meV": 0, "conduction_spin_splitting_coefficient_α_eV_Å": 0.08}, "structure": {"cell": {"a": 8.479, "b": 4.24, "c": 12.715, "beta": 109.46}, "sites": [["Hf", "1a", 0, 0, 0], ["Hf", "1a", 0.2496, 0, 0.4986], ["Hf", "1a", 0.5015, 0, 0.0013], ["Hf", "1b", 0.1244, 0.5, 0.7485], ["Ti", "1a", 0.7504, 0, 0.5], ["Ti", "1b", 0.3756, 0.5, 0.2512], ["Ti", "1b", 0.6261, 0.5, 0.75], ["Ti", "1b", 0.8757, 0.5, 0.2501], ["Ni", "1a", 0.0573, 0, 0.6217], ["Ni", "1a", 0.3159, 0, 0.1293], ["Ni", "1a", 0.5657, 0, 0.6245], ["Ni", "1a", 0.8144, 0, 0.1296], ["Ni", "1b", 0.1873, 0.5, 0.3717], ["Ni", "1b", 0.441, 0.5, 0.8733], ["Ni", "1b", 0.6864, 0.5, 0.3747], ["Ni", "1b", 0.9331, 0.5, 0.8732], ["Sn", "1a", 0.1254, 0, 0.2498], ["Sn", "1a", 0.38, 0, 0.7487], ["Sn", "1a", 0.6272, 0, 0.2542], ["Sn", "1a", 0.8695, 0, 0.7474], ["Sn", "1b", 0.2518, 0.5, 0.0026], ["Sn", "1b", 0.5052, 0.5, 0.5], ["Sn", "1b", 0.7512, 0.5, 0.0018], ["Sn", "1b", 0.9933, 0.5, 0.4956]], "relaxed_in": "r²SCAN", "starting_structure": "a calculated one from the Open Quantum Materials Database"}, "ground_state": {"method": "r²SCAN", "program": "dft", "energy_above_hull_meV_per_atom": 9, "magnetic_order": "none"}, "notes_on_the_results": {"notes": ["Without the coupling, the valence edge at Γ has three levels within 2.9 meV. With it, the second pair of levels there lies 23 meV lower than the first, and the third 24 meV lower. The closest fit to one threefold level has a split-off energy of 24 meV, with the reverse of the coupling's sign in p orbitals. That doesn't count as a value, since unrelated levels can fit so small an energy by chance.", "Without the coupling, the conduction edge isn't a threefold level that lies clear of the other bands, so it gets no split-off energy.", "Spins at the valence edge: the band's two branches lie within 1 meV of each other. Near Γ they have no splitting that is linear in k, or one with a coefficient under 0.05 eV Å. The fit gives about 0.016, which is too small to be resolved here.", "Spins at the conduction edge: the band's two branches lie within 1 meV of each other. Near the zone-boundary point k = (0, 0.5, 0.5) they part by 2αk, with a linear coefficient α of 0.08 eV Å roughly across [2 0 3] and next to nothing along it. The two branches carry next to no spin. What they have is about 8% of a full spin, and its share on one axis, 58%, doesn't count."]}, "run_times": {"this_property": ["r²SCAN+SOC single point with band energies (24 atoms, 48 k-points, with a search for the band edges over many further k-points): 6.0 min on 16 vCPUs (AMD EPYC)."]}}